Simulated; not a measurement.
{"formula": "Ba6Pd2HBr3", "space_group": "C2/m", "property": "relaxed structure and formation energy", "method": {"name": "r²SCAN+rVV10", "program": "dft"}, "notes": ["A learned potential took the relaxation's first steps, and DFT finished it. No distortion of lower symmetry was looked for, except any that an order of spins or orbitals brings, so the crystal may be unstable against one.", "The hull is built from a list of measured and predicted phases of these elements, in the same method. Most of those were relaxed by a learned potential and then loosely by DFT, which in a few left the potential's cell as it was.", "In our tests the cohesive energies of 22 transition metals missed by 0.4 eV per atom on average, and a compound carries its elements' errors in proportion.", "The states at the Fermi level are averaged over about 0.1 eV.", "A label such as Ba1 counts that element's sites, in the structure's order.", "Our list of phases has no other structure of this formula, so none was compared."], "structure": {"cell": {"a": 7.612, "b": 13.175, "c": 8.642, "beta": 107.07}, "sites": [["Ba", "4i", 0.2549, 0, 0.784], ["Ba", "8j", 0.2342, 0.1629, 0.2134], ["Pd", "4g", 0, 0.3339, 0], ["H", "2a", 0, 0, 0], ["Br", "2d", 0, 0.5, 0.5], ["Br", "4h", 0, 0.1709, 0.5]], "relaxed_in": "r²SCAN+rVV10", "before_relaxation": {"source": "a calculated one from the Alexandria database", "space_group": "C2/m", "cell": {"a": 7.778, "b": 13.469, "c": 8.81, "beta": 107.15}, "sites": [["Ba", "4i", 0.2569, 0, 0.7869], ["Ba", "8j", 0.2345, 0.1638, 0.2122], ["Pd", "4g", 0, 0.3336, 0], ["H", "2a", 0, 0, 0], ["Br", "2d", 0, 0.5, 0.5], ["Br", "4h", 0, 0.1694, 0.5]]}}, "values": {"formation_energy_eV_per_atom": -1.214, "energy_above_hull_meV_per_atom": 55, "cohesive_energy_eV_per_atom": 3.63, "band_gap_eV": 0.0, "states_at_fermi_level_per_eV_per_atom": 0.68, "unenhanced_sommerfeld_coefficient_mJ_per_K2_per_mol_of_atoms": 1.6, "density_g_per_cm3": 5.12, "volume_Å3_per_atom": 34.52, "magnetic_order": "none", "dimensions_of_bonding": 3, "is_polar": false, "nearest_neighbours_Å": {"Ba–H": 3.04, "Ba–Pd": 3.11, "Ba–Br": 3.45}, "neighbours": {"Ba1": "1 H at 3.06 Å, 2 Pd at 3.12 Å and 3 Br (2 at 3.47 and 1 at 3.49 Å) [BaHBr₃, all to one side, with angles of 79, 81, 96 and 173°]", "Ba2": "1 H at 3.04 Å, 2 Pd at 3.11 and 3.12 Å and 3 Br (2 at 3.45 and 1 at 3.48 Å) [BaHBr₃, all to one side, with angles of 78 to 172°]", "Pd": "6 Ba (2 at 3.11 and 4 at 3.12 Å) [octahedron]", "H": "6 Ba (4 at 3.04 and 2 at 3.06 Å) [HBa₆ octahedron]", "Br1": "6 Ba (4 at 3.45 and 2 at 3.49 Å) [BrBa₆ octahedron, angles 77 to 103°]", "Br2": "6 Ba (2 at 3.45, 2 at 3.47 and 2 at 3.48 Å) [BrBa₆ octahedron, angles 77 to 102°]"}, "lowest_mixture_of_other_formulas": [{"formula": "Ba2Pd", "space_group": "R3m", "share_of_atoms": 0.5, "formation_energy_eV_per_atom": -0.415, "structure_is_from": "OQMD"}, {"formula": "BaBr2", "space_group": "Pnma", "share_of_atoms": 0.25, "formation_energy_eV_per_atom": -2.556, "structure_is_from": "the Materials Project"}, {"formula": "BaHBr", "space_group": "P4/nmm", "share_of_atoms": 0.25, "formation_energy_eV_per_atom": -1.693, "structure_is_from": "the Materials Project"}], "energy_above_that_mixture_meV_per_atom": 55}, "notes_on_the_results": {"notes": ["Through its 1 H and 3 Br, each Ba shares edges with 5 Ba, and corners with 10 Ba (Ba–H/Br–Ba 79 to 180°). That count leaves out Pd.", "The formation energy is relative to bcc Ba, fcc Pd (ferromagnetic in r²SCAN+rVV10, unlike the real metal; the moments lower that metal by about 10 meV per Pd atom), H₂ molecules and solid Br₂.", "No lower state came from starting with parallel or opposed spins."], "on_the_method": {"known_error": "On compounds with a large volume per atom in our tests, it missed measured formation enthalpies by 0.06 eV per atom and volumes by 1.7% on average. Its competing phases and elements may have used any of our builds. Put on one zero, their energies agreed within 0.13 meV per atom in nine of ten, but about one magnetic run in fifty ended in another state."}}, "run_times": {"relaxation_and_ground_state": ["The learned potential PET-MAD, first guess at the structure, which DFT may not use (12 atoms): 12 s on 4 vCPUs (Intel Xeon).", "r²SCAN+rVV10 single point (12 atoms, 3×3×3 k-mesh, spin-polarised): 40 s on 4 vCPUs (Intel Xeon).", "r²SCAN+rVV10 single point, 9 runs (light settings): from 8 s (12 atoms, 96 k-points) to 72 s (24 atoms, 48 k-points, spin-polarised) on 16 vCPUs (Intel Xeon), summing to 3.8 min.", "r²SCAN+rVV10 relaxation, 2 runs (12 atoms): 36 s (245 k-points, 2 steps) and 38 s (100 k-points, 6 steps) on 16 vCPUs (Intel Xeon).", "r²SCAN+rVV10 single point with band energies (12 atoms, 5×5×5 k-mesh, bands at 196 k-points): 19 s on 16 vCPUs (Intel Xeon).", "Together these used 89 vCPU-minutes."]}}